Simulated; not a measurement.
{"formula": "AgAlSe2", "space_group": "P3m1", "property": "surface energy and band edges", "of": {"face": "(1 0 -1 1)", "terminations": ["Se, with Al at 0.44 Å beneath it as cut", "Ag, with Se at 0.25 Å beneath it as cut"]}, "method": {"name": "r²SCAN on a slab", "program": "dft"}, "notes": ["The cut breaks 6.9 Al–Se (2.52 to 2.62 Å) and 3.4 Ag–Se (2.79 Å) bonds per nm², for the two new faces together.", "The slab's two sides differ, so its energy and stress are their means, and any pair of numbers is in the order of the terminations.", "The slab is bare and stoichiometric. A learned potential (PET-OMat) chose its cut.", "The remaining notes are on the crystal's structure and ground state.", "r²SCAN puts Cu's and Ag's filled d levels too high, so such a compound's gap is typically 0.6 to 1.1 eV too narrow, and can close."], "caution": "Some of these results are doubtful; see the notes after them.", "structure": {"cell": {"a": 3.724, "c": 7.131}, "sites": [["Ag", "1a", 0, 0, 0], ["Al", "1b", "1/3", "2/3", 0.4596], ["Se", "1a", 0, 0, 0.6438], ["Se", "1c", "2/3", "1/3", 0.2499]], "relaxed_in": "r²SCAN", "starting_structure": "a calculated one from the Alexandria database", "slab": {"atoms": 28, "thickness_A": 20.6, "surface_cell": {"a": 3.72, "b": 8.05, "gamma": 76.6}}}, "values": {"mean_surface_energy_J_per_m2": null, "ionisation_energy_eV": null, "electron_affinity_eV": null}, "ground_state": {"method": "r²SCAN", "program": "dft", "energy_above_hull_meV_per_atom": 96, "magnetic_order": "none"}, "notes_on_the_results": {"notes": ["As cut, the slab has an electric field inside, from a polar cut or from charge that passes between its sides, and it wasn't relaxed. Another termination of this face needn't have one. Such a field tilts a slab's levels, and makes its energy depend on its thickness. So its figures are unreliable, and none is given as a value.", "The remaining notes are on the crystal's structure and ground state.", "The crystal lies 96 meV per atom above another structure of this formula, a measured one (COD 1509160) in space group I-42d."], "on_the_method": {"known_error": "None applies, since it gives no value."}}, "run_times": {"this_property": ["The learned potential PET-OMat, first guess at the structure, which DFT may not use (4 atoms): 8 s on 4 vCPUs (AMD EPYC).", "The learned potential PET-OMat, screening and relaxations of candidate slabs, 4 runs (at most 128 atoms): from 52 s (1 face) to 2.9 min (12 faces) on 16 vCPUs (Intel Xeon), summing to 5.6 min.", "r²SCAN single point, 15 runs: from 15 s (40 atoms, 12 k-points, cell with vacuum) to 4.9 min (80 atoms, 35 k-points, cell with vacuum) on 16 vCPUs, summing to 23 min.", "r²SCAN single point, 12 runs: from 12 s (4 atoms, 162 k-points) to 1.8 min (4 atoms, 2,268 k-points) on 4 vCPUs, summing to 7.6 min.", "r²SCAN relaxation in a fixed cell, 4 runs (cell with vacuum): from 33 s (40 atoms, 9 k-points, 8 steps) to 1.9 min (56 atoms, 12 k-points, 7 steps) on 16 vCPUs, summing to 4.0 min.", "r²SCAN single point with band energies, 2 runs (cell with vacuum): 1.8 min (40 atoms, 12 k-points, bands at 20 k-points) and 2.1 min (56 atoms, 16 k-points, bands at 21 k-points) on 16 vCPUs.", "r²SCAN single point with band energies, 2 runs (4 atoms, bands at 1 k-point): 6 s (108 k-points) and 7 s (196 k-points) on 4 vCPUs (Intel Xeon).", "HSE06 single point with band energies (4 atoms, 196 k-points, bands at 4 k-points): 20 s on 16 vCPUs (Intel Xeon).", "HSE06 single point (40 atoms, 10 k-points, cell with vacuum): 7.1 min on 16 vCPUs (Intel Xeon).", "Together these used 12 vCPU-hours.", "These runs were for 6 cuts of its faces together."]}}